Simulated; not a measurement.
{"formula": "C14H12O4S", "space_group": "Cc", "property": "Bader charges", "method": {"name": "r²SCAN+rVV10, with Bader's analysis of the density", "program": "our DFT code", "known_error": "In our tests on over 100 crystals, our DFT code's and VASP's mean charges of an element differed by 0.01 e in the median, and by about 0.3 e at most, in perchlorates, where our DFT code's match a calculation with all the electrons."}, "notes": ["Sites are numbered by element in the order of the structure's list, and are given only where an element's atoms differ by 0.05 e or more.", "A Bader charge is not an oxidation state: in a salt it's usually smaller, and in an alloy it also counts how the atoms share the space.", "Our own script averages the atoms' charges, and gives any maximum of the density on a bond between two like atoms of a non-metal or metalloid to those atoms.", "The remaining notes are on the crystal's structure and ground state.", "In a crystal of molecules, the gap in r²SCAN+rVV10 was typically 35 to 45% narrower than by G₀W₀ in our tests."], "structure": {"cell": {"a": 7.732, "b": 14.651, "c": 10.453, "beta": 95.21}, "sites": [["C", "4a", 0, 0.0067, 0], ["C", "4a", -0.0049, 0.1752, 0.7235], ["C", "4a", 0.0197, 0.4433, 0.0241], ["C", "4a", 0.0475, 0.0835, 0.9158], ["C", "4a", 0.1398, 0.2279, 0.7635], ["C", "4a", 0.1917, 0.1381, 0.9537], ["C", "4a", 0.2393, 0.2099, 0.8788], ["C", "4a", 0.2503, 0.1433, 0.3179], ["C", "4a", 0.2685, 0.2105, 0.4156], ["C", "4a", 0.336, 0.0621, 0.3126], ["C", "4a", 0.3667, 0.2092, 0.5306], ["C", "4a", 0.4599, 0.0242, 0.406], ["C", "4a", 0.45, 0.3969, 0.3002], ["C", "4a", 0.4827, 0.1395, 0.5919], ["H", "4a", 0.0125, 0.4588, 0.3797], ["H", "4a", -0.1005, 0.0366, 0.4518], ["H", "4a", 0.1136, -0.0357, 0.0283], ["H", "4a", 0.1118, 0.4862, 0.0811], ["H", "4a", 0.1584, 0.1614, 0.2372], ["H", "4a", 0.194, 0.2722, 0.3944], ["H", "4a", 0.2702, 0.1233, 0.0423], ["H", "4a", 0.3063, 0.0206, 0.2272], ["H", "4a", 0.3529, 0.2507, 0.9078], ["H", "4a", 0.3358, 0.4371, 0.2705], ["H", "4a", 0.4536, 0.4671, 0.5887], ["H", "4a", 0.4168, 0.3086, 0.1352], ["O", "4a", 0.0515, 0.3472, 0.2023], ["O", "4a", 0.0609, 0.3362, 0.5706], ["O", "4a", 0.2626, 0.3944, 0.7502], ["O", "4a", 0.3682, 0.2874, 0.6063], ["S", "4a", 0.1965, 0.3203, 0.671]], "relaxed_in": "r²SCAN+rVV10", "starting_structure": "a measured one from the Crystallography Open Database"}, "values": {"mean_charges_e": {"C": 0.07, "H": 0.08, "O": -1.3, "S": 3.2}, "charges_of_unlike_sites_e": {"C1": -0.03, "C2": -0.01, "C3": -0.06, "C4": 0.0, "C5": -0.22, "C6": -0.02, "C7": 0.0, "C8": -0.01, "C9": 0.02, "C10": -0.01, "C11": 0.4, "C12": -0.01, "C13": -0.01, "C14": 0.99, "H1": 0.11, "H2": 0.05, "H3": 0.02, "H4": 0.09, "H5": 0.09, "H6": 0.14, "H7": 0.08, "H8": 0.06, "H9": 0.09, "H10": 0.1, "H11": 0.05, "H12": 0.09, "O1": -1.19, "O2": -1.38, "O3": -1.38, "O4": -1.24}, "mean_basin_volumes_Å3": {"C": 10.4, "H": 6.3, "O": 16.5, "S": 5.6}}, "ground_state": {"method": "r²SCAN+rVV10", "program": "our DFT code", "energy_above_hull_meV_per_atom": 261, "magnetic_order": "none"}, "notes_on_the_results": {"notes": ["The remaining notes are on the crystal's structure and ground state.", "Its volume ends 7% smaller than in the measured structure from which it began. The calculation leaves out thermal and zero-point expansion."]}, "run_times": {"this_property": ["Our DFT code, r²SCAN+rVV10 single point with Bader charges (62 atoms, 75 k-points): 54 s on 16 vCPUs (AMD EPYC)."]}}